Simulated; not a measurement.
{"formula": "Ga0.75Fe0.25As", "space_group": "F-43m", "property": "random alloy", "of": {"alloy": "Ga1-xFexAs", "x": 0.25}, "method": {"name": "r²SCAN on a special quasirandom cell of 64 atoms, at 0 K and without the entropy of mixing; the gap is HSE06's without spin–orbit coupling, from that cell's highest filled level to its lowest empty one", "program": "The DFT code, and icet 4.0 for the arrangement", "known_error": "In our tests on 44 magnetic insulators of 3d metals, HSE06 missed the measured gap, mostly an edge of absorption, by 0.7 eV on average, and was usually too wide."}, "notes": ["The gap is that of one small arrangement, whose outermost levels may lie on a few atoms, so it can differ in a larger cell.", "The cell's spins were started in the antiferromagnetic order that was found for FeAs. No other start was tried, so a lower state may exist, and a real alloy's spins may be disordered. The mixing energy is taken from each end member's own lowest state, which for GaAs has no moments.", "Without a U, r²SCAN's gap in a compound with moments on an open d shell can be several times too narrow, or missing.", "HSE06 can hold up the moments of an open d shell, and open a false gap in a compound that is really a metal, or make a real gap far too wide.", "r²SCAN can choose the wrong magnetic order for an end member, or give one to a crystal that really has none.", "The distances are means over each shared site's 4 nearest atoms.", "r²SCAN puts the magnetic metals Cr, Fe and Co too low in energy beside many of their compounds, so one that has been made can seem unstable, most of all where that element is among its competing phases. In our tests, the formation energies of CoSb, Co₂P, Zr₂Co, HfCo₂, FeGe, FeSi and Cr₃Si lay about 0.1 to 0.2 eV per atom above measured ones, but those of Pt's alloys with Cr or Fe (CrPt₃, FePt, FePt₃ and Fe₃Pt) lay about as far below."], "caution": "Some of these results are doubtful; see the notes after them.", "values": {"band_gap_eV": 0.95, "mixing_energy_meV_per_atom": 22.1, "interaction_parameter_eV_per_shared_site": 0.235, "formation_energy_eV_per_atom": -0.264, "net_spin_moment_μB_per_atom": 0.0, "mean_sizes_of_spin_moments_in_atomic_spheres_μB": {"Fe": 3.39}, "density_g_per_cm3": 5.2, "volume_Å3_per_atom": 22.53, "volume_above_vegards_law_percent": 0.9, "mean_nearest_neighbour_distances_Å": {"Ga–As": 2.45, "Fe–As": 2.42}}, "structure": {"cell": {"a": 5.649}, "sites": [[{"Ga": 0.75, "Fe": 0.25}, "4a", 0, 0, 0], ["As", "4c", 0.25, 0.25, 0.25]], "relaxed_in": "r²SCAN", "starting_structure": "one between the relaxed GaAs and FeAs, both begun in the structure of GaAs, which is a measured one from the Crystallography Open Database"}, "ground_state": {"method": "r²SCAN", "program": "dft", "energy_above_hull_meV_per_atom": 102}, "notes_on_the_results": {"notes": ["By a learned potential, FeAs would distort in this structure and gain 301 meV per atom. Its energy and volume leave that out, while the alloy's cell was free to distort, so the mixing energy may be too low, and the departure from Vegard's law may be the distortion's.", "Among measured and predicted phases the hull is of GaAs (F-43m) and FeAs (Pnma), and lies 80 meV per atom below the end members in this structure, from which the mixing energy is taken.", "The structure is the supercell's average, in GaAs's symmetry, and the atoms lie up to 0.06 Å from its sites. A learned potential took the relaxation's first steps, and DFT finished it.", "The formation energy is relative to ferromagnetic bcc Fe, α-Ga and black As (not its usual form)."]}, "run_times": {"this_property": ["r²SCAN single point, 2 runs (2 atoms): 4 s (9×9×9 k-mesh) and 11 s (6×6×6 k-mesh, spin-polarised) on 4 vCPUs (Intel Xeon).", "r²SCAN relaxation (2 atoms, 7×7×7 k-mesh, 4 steps): 10 s on 4 vCPUs (Intel Xeon).", "r²SCAN single point with band energies, 2 runs (2 atoms, 8×8×8 k-mesh): 6 s (bands at 2 k-points) and 14 s (bands at 96 k-points) on 4 vCPUs (Intel Xeon).", "The learned potential PET-OMat, first guess at the structure, which DFT may not use (2 atoms): 9 s on 4 vCPUs (AMD EPYC).", "r²SCAN single point, 10 runs: from 6 s (2 atoms, 6×6×6 k-mesh, spin-polarised) to 31 s (8 atoms, 600 k-points, spin-polarised) on 4 vCPUs, summing to 2.5 min.", "r²SCAN single point (64 atoms, 90 k-points, spin-polarised): 13 min on 16 vCPUs (Intel Xeon).", "r²SCAN relaxation, 5 runs (spin-polarised): from 9 s (2 atoms, 9×9×9 k-mesh, 4 steps) to 19 s (2 atoms, 14×14×14 k-mesh, 5 steps) on 4 vCPUs, summing to 66 s.", "r²SCAN relaxation, 3 runs (spin-polarised): from 28 s (4 atoms, 2,592 k-points, 7 steps) to 14 min (64 atoms, 36 k-points, 6 steps) on 16 vCPUs (Intel Xeon), summing to 15 min.", "r²SCAN single point with band energies, 5 runs (spin-polarised): from 12 s (8 atoms, 600 k-points, bands at 16 k-points) to 26 min (64 atoms, 90 k-points, bands at 102 k-points) on 16 vCPUs (Intel Xeon), summing to 50 min.", "The learned potential PET-OMat, relaxations of the shaken end members, with the choice of their supercell (64 atoms): 64 s on 4 vCPUs (Intel Xeon).", "icet and the learned potential PET-OMat, search for a special quasirandom structure, and its relaxation to start DFT from (64 atoms): 16 s on 4 vCPUs (Intel Xeon).", "HSE06 single point with band energies (64 atoms, 4 k-points, bands at 2 k-points, spin-polarised): 5.6 min on 32 vCPUs (Intel Xeon).", "HSE06 single point (64 atoms, 4 k-points, spin-polarised): 4.8 min on 32 vCPUs (Intel Xeon).", "Together these used 26 vCPU-hours.", "Its runs, timed or not, include those on its pure end members."]}}